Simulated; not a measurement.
{"series": "recombinative desorption, as the cover of the other sites changes (reaction: Cl* + H* → HCl(g); crystal: Si; face: (001)-2×1; a guest atom: with one As atom just under the site; at the two atoms of one dimer (Si–Cl and Si–H))", "what_changes": "the cover of the other sites", "about": "These values are gathered from the members' own records, and the series may have further members that aren't given here. A pair of members is compared in the methods that have both. The methods disagree on it if two put it in opposite orders, each by more than any stated margin, and it's otherwise too close to tell if one is within that margin. Signs are counted likewise. A percentage is null where the mean size is within the margin. Agreement between methods doesn't show that they're right.", "quantities": [{"quantity": "the largest rise on the whole way from the reactants to the products, any desorption included, in eV", "methods_and_checks": ["Plane-wave PAW DFT on slabs in the DFT code, with no zero-point terms. A learned potential proposed the structures, r²SCAN+rVV10 converged them, and any other method is a single point on those. This sort of step missed our check against measurements. Against 6 measured barriers to the desorption of H₂ from Si, Ge and diamond, and of HCl and HBr from Ge, with zero-point terms added and the lowest of our mechanisms for each, r²SCAN+rVV10 was off by 0.33 eV on average (15% of their mean size), and too high in 4. On the same structures the error was 0.34 eV (15%) in HSE06-D3(BJ), 0.43 eV (19%) in rev-vdW-DF2, 0.49 eV (21%) in RPBE. Of 8 differences over 0.3 eV between those cases, r²SCAN+rVV10 had the right sign in 8, and was off by 0.63 eV (39%) on average. Most of the references rest on desorption peaks with an assumed prefactor, and are uncertain by about 15%. The largest misses, on diamond, are each for one mechanism. RPBE has no dispersion term, so can put a state that dispersion binds, as it does a large adsorbed molecule, far too high. The methods' agreement is therefore also counted without it."], "members": [{"member": "H", "note": "Its own record lists a doubt. The program warned of one of its states in HSE06-D3(BJ).", "r²SCAN+rVV10": 2.17, "HSE06-D3(BJ)": 2.11, "rev-vdW-DF2": 2.02, "RPBE": 1.93}, {"member": "none", "note": "No saddle was found. Its own record lists a doubt. The program warned of one of its states in HSE06-D3(BJ).", "r²SCAN+rVV10": 2.98, "HSE06-D3(BJ)": 2.94, "rev-vdW-DF2": 2.65, "RPBE": 2.32}], "agreement": {"margin": 0.03, "all methods but RPBE": {"on_each_member's_sign": {"agree": 2, "disagree": 0}, "on_each_pair's_order": {"agree": 1, "disagree": 0}}, "all methods": {"on_each_member's_sign": {"agree": 2, "disagree": 0}, "on_each_pair's_order": {"agree": 1, "disagree": 0}}, "HSE06-D3(BJ) against r²SCAN+rVV10": {"on_each_member's_sign": {"agree": 2, "disagree": 0}, "on_each_pair's_order": {"agree": 1, "disagree": 0}, "mean_difference": -0.05, "mean_absolute_difference_as_percent_of_the_mean_size": 1.9, "mean_absolute_difference_in_changes_between_members_as_percent_of_their_mean_size": 2.5}, "rev-vdW-DF2 against r²SCAN+rVV10": {"on_each_member's_sign": {"agree": 2, "disagree": 0}, "on_each_pair's_order": {"agree": 1, "disagree": 0}, "mean_difference": -0.24, "mean_absolute_difference_as_percent_of_the_mean_size": 9.3, "mean_absolute_difference_in_changes_between_members_as_percent_of_their_mean_size": 22.2}, "RPBE against r²SCAN+rVV10": {"on_each_member's_sign": {"agree": 2, "disagree": 0}, "on_each_pair's_order": {"agree": 1, "disagree": 0}, "mean_difference": -0.45, "mean_absolute_difference_as_percent_of_the_mean_size": 17.5, "mean_absolute_difference_in_changes_between_members_as_percent_of_their_mean_size": 51.9}}}, {"quantity": "the reaction energy, in eV", "methods_and_checks": ["Plane-wave PAW DFT on slabs in the DFT code, with no zero-point terms. A learned potential proposed the structures, r²SCAN+rVV10 converged them, and any other method is a single point on those. This sort of step missed our check against measurements. Against 6 measured barriers to the desorption of H₂ from Si, Ge and diamond, and of HCl and HBr from Ge, with zero-point terms added and the lowest of our mechanisms for each, r²SCAN+rVV10 was off by 0.33 eV on average (15% of their mean size), and too high in 4. On the same structures the error was 0.34 eV (15%) in HSE06-D3(BJ), 0.43 eV (19%) in rev-vdW-DF2, 0.49 eV (21%) in RPBE. Of 8 differences over 0.3 eV between those cases, r²SCAN+rVV10 had the right sign in 8, and was off by 0.63 eV (39%) on average. Most of the references rest on desorption peaks with an assumed prefactor, and are uncertain by about 15%. The largest misses, on diamond, are each for one mechanism. RPBE has no dispersion term, so can put a state that dispersion binds, as it does a large adsorbed molecule, far too high. The methods' agreement is therefore also counted without it."], "members": [{"member": "H", "note": "Its own record lists a doubt. The program warned of one of its states in HSE06-D3(BJ).", "r²SCAN+rVV10": 2.17, "HSE06-D3(BJ)": 2.06, "rev-vdW-DF2": 2.02, "RPBE": 1.64}, {"member": "none", "note": "Its own record lists a doubt. The program warned of one of its states in HSE06-D3(BJ).", "r²SCAN+rVV10": 2.98, "HSE06-D3(BJ)": 2.94, "rev-vdW-DF2": 2.65, "RPBE": 2.32}], "agreement": {"margin": 0.03, "all methods but RPBE": {"on_each_member's_sign": {"agree": 2, "disagree": 0}, "on_each_pair's_order": {"agree": 1, "disagree": 0}}, "all methods": {"on_each_member's_sign": {"agree": 2, "disagree": 0}, "on_each_pair's_order": {"agree": 1, "disagree": 0}}, "HSE06-D3(BJ) against r²SCAN+rVV10": {"on_each_member's_sign": {"agree": 2, "disagree": 0}, "on_each_pair's_order": {"agree": 1, "disagree": 0}, "mean_difference": -0.075, "mean_absolute_difference_as_percent_of_the_mean_size": 2.9, "mean_absolute_difference_in_changes_between_members_as_percent_of_their_mean_size": 8.6}, "rev-vdW-DF2 against r²SCAN+rVV10": {"on_each_member's_sign": {"agree": 2, "disagree": 0}, "on_each_pair's_order": {"agree": 1, "disagree": 0}, "mean_difference": -0.24, "mean_absolute_difference_as_percent_of_the_mean_size": 9.3, "mean_absolute_difference_in_changes_between_members_as_percent_of_their_mean_size": 22.2}, "RPBE against r²SCAN+rVV10": {"on_each_member's_sign": {"agree": 2, "disagree": 0}, "on_each_pair's_order": {"agree": 1, "disagree": 0}, "mean_difference": -0.595, "mean_absolute_difference_as_percent_of_the_mean_size": 23.1, "mean_absolute_difference_in_changes_between_members_as_percent_of_their_mean_size": 16.0}}}]}